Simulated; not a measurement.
{"series": "on α-cristobalite SiO₂(101) with 4.9 single silanols per nm²: M(OMe)₄ binds at O–H and loses OMe as MeOH", "what_changes": "the central atom M", "about": "These values are gathered from the members' own records, and the series may have further members that aren't given here. A pair of members is compared in the methods that have both. The methods disagree on it if two put it in opposite orders, each by more than any stated margin, and it's otherwise too close to tell if one is within that margin. Signs are counted likewise. A percentage is null where the mean size is within the margin. Agreement between methods doesn't show that they're right.", "quantities": [{"quantity": "the barrier from the lowest earlier minimum on the surface to the saddle, in eV", "methods_and_checks": ["Plane-wave PAW DFT on slabs in VASP 6.6.1, with no zero-point terms. A learned potential proposed the structures, r²SCAN+rVV10 converged them, and any other method is a single point on those. This sort of step missed our check against measurements. Against 4 measured apparent activation energies, of silanes with silica's OH and of water with Al–CH₃, with zero-point terms added, r²SCAN+rVV10 was off by 0.27 eV on average (31% of their mean size), and too low in 2. On the same structures the error was 0.26 eV (30%) in HSE06-D3(BJ), 0.28 eV (33%) in rev-vdW-DF2, 0.48 eV (56%) in RPBE. Of 5 differences over 0.3 eV between those cases, r²SCAN+rVV10 had the right sign in 3, and was off by 0.45 eV (55%) on average. One reference was measured in supercritical CO₂, and one is our slope through two measured rates. No barrier of a metal precursor, or on a nitride, was checked. As a rough test of energies, one molecule's ligand exchanges in r²SCAN+rVV10 released this share of a whole cycle's measured heat, which includes the film's condensation: 72% for Al₂O₃. These checks, and any counts of repeated searches, are from calculations in our DFT code, another code. On our DFT code's structures for 81 cases, VASP's barriers and energies differed from that code's by a mean 0.016 eV in r²SCAN+rVV10 (1.4% of their mean size), by 0.009 eV or less in HSE06-D3(BJ) and RPBE (under 1%), and by 0.031 eV in rev-vdW-DF2 (3%). In the 38 quickest of 64 cases that were repeated whole, r²SCAN+rVV10's values differed by a median 0.013 eV (1%). But three of those searches ended with another path or site, and had values up to fourfold, or 1.5 eV, apart. RPBE has no dispersion term, so can put a state that dispersion binds, as it does a large adsorbed molecule, far too high. The methods' agreement is therefore also counted without it. A value “on a cluster” is a hybrid's on the slab, corrected to the named method on a cluster that is cut from it, and so isn't independent of that hybrid's."], "members": [{"member": "Ge", "r²SCAN+rVV10": 0.79, "HSE06-D3(BJ)": 0.93, "rev-vdW-DF2": 0.79, "RPBE": 0.95, "ωB97M-V on a cluster": 0.96}, {"member": "Si", "note": "Its own record lists a doubt.", "r²SCAN+rVV10": 1.1, "HSE06-D3(BJ)": 1.22, "rev-vdW-DF2": 1.02, "RPBE": 1.58, "ωB97M-V on a cluster": 1.26}, {"member": "Sn (monomer)", "r²SCAN+rVV10": 0.4, "HSE06-D3(BJ)": 0.42, "rev-vdW-DF2": 0.36, "RPBE": 0.28, "ωB97M-V on a cluster": 0.5}, {"member": "Ti (monomer)", "r²SCAN+rVV10": 0.02, "HSE06-D3(BJ)": 0.03, "rev-vdW-DF2": 0.01, "RPBE": 0.08, "ωB97M-V on a cluster": 0.05}], "agreement": {"margin": 0.03, "all methods but RPBE and ωB97M-V on a cluster": {"on_each_member's_sign": {"agree": 3, "disagree": 0, "too_close_to_tell": 1}, "on_each_pair's_order": {"agree": 6, "disagree": 0}}, "all methods": {"on_each_member's_sign": {"agree": 3, "disagree": 0, "too_close_to_tell": 1}, "on_each_pair's_order": {"agree": 6, "disagree": 0}}, "HSE06-D3(BJ) against r²SCAN+rVV10": {"on_each_member's_sign": {"agree": 3, "disagree": 0, "too_close_to_tell": 1}, "on_each_pair's_order": {"agree": 6, "disagree": 0}, "mean_difference": 0.0725, "mean_absolute_difference_as_percent_of_the_mean_size": 12.6, "mean_absolute_difference_in_changes_between_members_as_percent_of_their_mean_size": 13.5}, "rev-vdW-DF2 against r²SCAN+rVV10": {"on_each_member's_sign": {"agree": 3, "disagree": 0, "too_close_to_tell": 1}, "on_each_pair's_order": {"agree": 6, "disagree": 0}, "mean_difference": -0.0325, "mean_absolute_difference_as_percent_of_the_mean_size": 5.6, "mean_absolute_difference_in_changes_between_members_as_percent_of_their_mean_size": 7.4}, "RPBE against r²SCAN+rVV10": {"on_each_member's_sign": {"agree": 3, "disagree": 0, "too_close_to_tell": 1}, "on_each_pair's_order": {"agree": 6, "disagree": 0}, "mean_difference": 0.145, "mean_absolute_difference_as_percent_of_the_mean_size": 35.5, "mean_absolute_difference_in_changes_between_members_as_percent_of_their_mean_size": 52.3}, "ωB97M-V on a cluster against r²SCAN+rVV10": {"on_each_member's_sign": {"agree": 3, "disagree": 0, "too_close_to_tell": 1}, "on_each_pair's_order": {"agree": 6, "disagree": 0}, "mean_difference": 0.115, "mean_absolute_difference_as_percent_of_the_mean_size": 19.9, "mean_absolute_difference_in_changes_between_members_as_percent_of_their_mean_size": 13.2}}}, {"quantity": "the largest rise on the whole way from the reactants to the products, any desorption included, in eV", "methods_and_checks": ["Plane-wave PAW DFT on slabs in VASP 6.6.1, with no zero-point terms. A learned potential proposed the structures, r²SCAN+rVV10 converged them, and any other method is a single point on those. This sort of step missed our check against measurements. Against 4 measured apparent activation energies, of silanes with silica's OH and of water with Al–CH₃, with zero-point terms added, r²SCAN+rVV10 was off by 0.27 eV on average (31% of their mean size), and too low in 2. On the same structures the error was 0.26 eV (30%) in HSE06-D3(BJ), 0.28 eV (33%) in rev-vdW-DF2, 0.48 eV (56%) in RPBE. Of 5 differences over 0.3 eV between those cases, r²SCAN+rVV10 had the right sign in 3, and was off by 0.45 eV (55%) on average. One reference was measured in supercritical CO₂, and one is our slope through two measured rates. No barrier of a metal precursor, or on a nitride, was checked. As a rough test of energies, one molecule's ligand exchanges in r²SCAN+rVV10 released this share of a whole cycle's measured heat, which includes the film's condensation: 72% for Al₂O₃. These checks, and any counts of repeated searches, are from calculations in our DFT code, another code. On our DFT code's structures for 81 cases, VASP's barriers and energies differed from that code's by a mean 0.016 eV in r²SCAN+rVV10 (1.4% of their mean size), by 0.009 eV or less in HSE06-D3(BJ) and RPBE (under 1%), and by 0.031 eV in rev-vdW-DF2 (3%). In the 38 quickest of 64 cases that were repeated whole, r²SCAN+rVV10's values differed by a median 0.013 eV (1%). But three of those searches ended with another path or site, and had values up to fourfold, or 1.5 eV, apart. RPBE has no dispersion term, so can put a state that dispersion binds, as it does a large adsorbed molecule, far too high. The methods' agreement is therefore also counted without it. A value “on a cluster” is a hybrid's on the slab, corrected to the named method on a cluster that is cut from it, and so isn't independent of that hybrid's."], "members": [{"member": "Ge", "r²SCAN+rVV10": 0.79, "HSE06-D3(BJ)": 0.93, "rev-vdW-DF2": 0.79, "RPBE": 0.95, "ωB97M-V on a cluster": 0.96}, {"member": "Si", "note": "Its own record lists a doubt.", "r²SCAN+rVV10": 1.1, "HSE06-D3(BJ)": 1.22, "rev-vdW-DF2": 1.02, "RPBE": 1.58, "ωB97M-V on a cluster": 1.26}, {"member": "Sn (monomer)", "r²SCAN+rVV10": 0.85, "HSE06-D3(BJ)": 0.69, "rev-vdW-DF2": 0.69, "RPBE": 0.35, "ωB97M-V on a cluster": 0.78}, {"member": "Ti (monomer)", "r²SCAN+rVV10": 0.89, "HSE06-D3(BJ)": 0.7, "rev-vdW-DF2": 0.77, "RPBE": 0.64, "ωB97M-V on a cluster": 0.79}], "agreement": {"margin": 0.03, "all methods but RPBE and ωB97M-V on a cluster": {"on_each_member's_sign": {"agree": 4, "disagree": 0}, "on_each_pair's_order": {"agree": 3, "disagree": 2, "too_close_to_tell": 1}}, "all methods": {"on_each_member's_sign": {"agree": 4, "disagree": 0}, "on_each_pair's_order": {"agree": 3, "disagree": 2, "too_close_to_tell": 1}}, "HSE06-D3(BJ) against r²SCAN+rVV10": {"on_each_member's_sign": {"agree": 4, "disagree": 0}, "on_each_pair's_order": {"agree": 3, "disagree": 2, "too_close_to_tell": 1}, "mean_difference": -0.0225, "mean_absolute_difference_as_percent_of_the_mean_size": 16.8, "mean_absolute_difference_in_changes_between_members_as_percent_of_their_mean_size": 130.9}, "rev-vdW-DF2 against r²SCAN+rVV10": {"on_each_member's_sign": {"agree": 4, "disagree": 0}, "on_each_pair's_order": {"agree": 4, "disagree": 1, "too_close_to_tell": 1}, "mean_difference": -0.09, "mean_absolute_difference_as_percent_of_the_mean_size": 9.9, "mean_absolute_difference_in_changes_between_members_as_percent_of_their_mean_size": 53.6}, "RPBE against r²SCAN+rVV10": {"on_each_member's_sign": {"agree": 4, "disagree": 0}, "on_each_pair's_order": {"agree": 4, "disagree": 2}, "mean_difference": -0.0275, "mean_absolute_difference_as_percent_of_the_mean_size": 38.3, "mean_absolute_difference_in_changes_between_members_as_percent_of_their_mean_size": 345.4}, "ωB97M-V on a cluster against r²SCAN+rVV10": {"on_each_member's_sign": {"agree": 4, "disagree": 0}, "on_each_pair's_order": {"agree": 3, "disagree": 2, "too_close_to_tell": 1}, "mean_difference": 0.04, "mean_absolute_difference_as_percent_of_the_mean_size": 13.8, "mean_absolute_difference_in_changes_between_members_as_percent_of_their_mean_size": 107.2}}}, {"quantity": "the saddle's energy from the gas, in eV", "methods_and_checks": ["Plane-wave PAW DFT on slabs in VASP 6.6.1, with no zero-point terms. A learned potential proposed the structures, r²SCAN+rVV10 converged them, and any other method is a single point on those. This sort of step missed our check against measurements. Against 4 measured apparent activation energies, of silanes with silica's OH and of water with Al–CH₃, with zero-point terms added, r²SCAN+rVV10 was off by 0.27 eV on average (31% of their mean size), and too low in 2. On the same structures the error was 0.26 eV (30%) in HSE06-D3(BJ), 0.28 eV (33%) in rev-vdW-DF2, 0.48 eV (56%) in RPBE. Of 5 differences over 0.3 eV between those cases, r²SCAN+rVV10 had the right sign in 3, and was off by 0.45 eV (55%) on average. One reference was measured in supercritical CO₂, and one is our slope through two measured rates. No barrier of a metal precursor, or on a nitride, was checked. As a rough test of energies, one molecule's ligand exchanges in r²SCAN+rVV10 released this share of a whole cycle's measured heat, which includes the film's condensation: 72% for Al₂O₃. These checks, and any counts of repeated searches, are from calculations in our DFT code, another code. On our DFT code's structures for 81 cases, VASP's barriers and energies differed from that code's by a mean 0.016 eV in r²SCAN+rVV10 (1.4% of their mean size), by 0.009 eV or less in HSE06-D3(BJ) and RPBE (under 1%), and by 0.031 eV in rev-vdW-DF2 (3%). In the 38 quickest of 64 cases that were repeated whole, r²SCAN+rVV10's values differed by a median 0.013 eV (1%). But three of those searches ended with another path or site, and had values up to fourfold, or 1.5 eV, apart. RPBE has no dispersion term, so can put a state that dispersion binds, as it does a large adsorbed molecule, far too high. The methods' agreement is therefore also counted without it. A value “on a cluster” is a hybrid's on the slab, corrected to the named method on a cluster that is cut from it, and so isn't independent of that hybrid's."], "members": [{"member": "Ge", "r²SCAN+rVV10": -0.38, "HSE06-D3(BJ)": -0.27, "rev-vdW-DF2": -0.27, "RPBE": 0.87, "ωB97M-V on a cluster": -0.24}, {"member": "Si", "note": "Its own record lists a doubt.", "r²SCAN+rVV10": -0.03, "HSE06-D3(BJ)": 0.08, "rev-vdW-DF2": 0.0, "RPBE": 1.6, "ωB97M-V on a cluster": 0.12}, {"member": "Sn (monomer)", "r²SCAN+rVV10": -1.35, "HSE06-D3(BJ)": -1.17, "rev-vdW-DF2": -1.1, "RPBE": 0.35, "ωB97M-V on a cluster": -1.21}, {"member": "Ti (monomer)", "r²SCAN+rVV10": -1.15, "HSE06-D3(BJ)": -0.96, "rev-vdW-DF2": -0.91, "RPBE": 0.64, "ωB97M-V on a cluster": -1.05}], "agreement": {"margin": 0.03, "all methods but RPBE and ωB97M-V on a cluster": {"on_each_member's_sign": {"agree": 3, "disagree": 0, "too_close_to_tell": 1}, "on_each_pair's_order": {"agree": 6, "disagree": 0}}, "all methods": {"on_each_member's_sign": {"agree": 0, "disagree": 3, "too_close_to_tell": 1}, "on_each_pair's_order": {"agree": 6, "disagree": 0}}, "HSE06-D3(BJ) against r²SCAN+rVV10": {"on_each_member's_sign": {"agree": 3, "disagree": 0, "too_close_to_tell": 1}, "on_each_pair's_order": {"agree": 6, "disagree": 0}, "mean_difference": 0.148, "mean_absolute_difference_as_percent_of_the_mean_size": 20.3, "mean_absolute_difference_in_changes_between_members_as_percent_of_their_mean_size": 6.6}, "rev-vdW-DF2 against r²SCAN+rVV10": {"on_each_member's_sign": {"agree": 3, "disagree": 0, "too_close_to_tell": 1}, "on_each_pair's_order": {"agree": 6, "disagree": 0}, "mean_difference": 0.157, "mean_absolute_difference_as_percent_of_the_mean_size": 21.6, "mean_absolute_difference_in_changes_between_members_as_percent_of_their_mean_size": 16.7}, "RPBE against r²SCAN+rVV10": {"on_each_member's_sign": {"agree": 0, "disagree": 3, "too_close_to_tell": 1}, "on_each_pair's_order": {"agree": 6, "disagree": 0}, "mean_difference": 1.59, "mean_absolute_difference_as_percent_of_the_mean_size": 218.9, "mean_absolute_difference_in_changes_between_members_as_percent_of_their_mean_size": 35.7}, "ωB97M-V on a cluster against r²SCAN+rVV10": {"on_each_member's_sign": {"agree": 3, "disagree": 0, "too_close_to_tell": 1}, "on_each_pair's_order": {"agree": 6, "disagree": 0}, "mean_difference": 0.133, "mean_absolute_difference_as_percent_of_the_mean_size": 18.2, "mean_absolute_difference_in_changes_between_members_as_percent_of_their_mean_size": 3.2}}}, {"quantity": "the adsorption energy, in eV", "methods_and_checks": ["Plane-wave PAW DFT on slabs in VASP 6.6.1, with no zero-point terms. A learned potential proposed the structures, r²SCAN+rVV10 converged them, and any other method is a single point on those. This sort of step missed our check against measurements. Against 4 measured apparent activation energies, of silanes with silica's OH and of water with Al–CH₃, with zero-point terms added, r²SCAN+rVV10 was off by 0.27 eV on average (31% of their mean size), and too low in 2. On the same structures the error was 0.26 eV (30%) in HSE06-D3(BJ), 0.28 eV (33%) in rev-vdW-DF2, 0.48 eV (56%) in RPBE. Of 5 differences over 0.3 eV between those cases, r²SCAN+rVV10 had the right sign in 3, and was off by 0.45 eV (55%) on average. One reference was measured in supercritical CO₂, and one is our slope through two measured rates. No barrier of a metal precursor, or on a nitride, was checked. As a rough test of energies, one molecule's ligand exchanges in r²SCAN+rVV10 released this share of a whole cycle's measured heat, which includes the film's condensation: 72% for Al₂O₃. These checks, and any counts of repeated searches, are from calculations in our DFT code, another code. On our DFT code's structures for 81 cases, VASP's barriers and energies differed from that code's by a mean 0.016 eV in r²SCAN+rVV10 (1.4% of their mean size), by 0.009 eV or less in HSE06-D3(BJ) and RPBE (under 1%), and by 0.031 eV in rev-vdW-DF2 (3%). In the 38 quickest of 64 cases that were repeated whole, r²SCAN+rVV10's values differed by a median 0.013 eV (1%). But three of those searches ended with another path or site, and had values up to fourfold, or 1.5 eV, apart. RPBE has no dispersion term, so can put a state that dispersion binds, as it does a large adsorbed molecule, far too high. The methods' agreement is therefore also counted without it. A value “on a cluster” is a hybrid's on the slab, corrected to the named method on a cluster that is cut from it, and so isn't independent of that hybrid's."], "members": [{"member": "Ge", "r²SCAN+rVV10": -1.17, "HSE06-D3(BJ)": -1.2, "rev-vdW-DF2": -1.06, "RPBE": -0.08, "ωB97M-V on a cluster": -1.19}, {"member": "Si", "note": "Its own record lists a doubt.", "r²SCAN+rVV10": -1.12, "HSE06-D3(BJ)": -1.14, "rev-vdW-DF2": -1.02, "RPBE": 0.02, "ωB97M-V on a cluster": -1.14}, {"member": "Sn (monomer)", "r²SCAN+rVV10": -1.75, "HSE06-D3(BJ)": -1.59, "rev-vdW-DF2": -1.46, "RPBE": 0.07, "ωB97M-V on a cluster": -1.71}, {"member": "Ti (monomer)", "r²SCAN+rVV10": -1.17, "HSE06-D3(BJ)": -0.99, "rev-vdW-DF2": -0.92, "RPBE": 0.56, "ωB97M-V on a cluster": -1.1}], "agreement": {"margin": 0.03, "all methods but RPBE and ωB97M-V on a cluster": {"on_each_member's_sign": {"agree": 4, "disagree": 0}, "on_each_pair's_order": {"agree": 4, "disagree": 1, "too_close_to_tell": 1}}, "all methods": {"on_each_member's_sign": {"agree": 1, "disagree": 2, "too_close_to_tell": 1}, "on_each_pair's_order": {"agree": 2, "disagree": 3, "too_close_to_tell": 1}}, "HSE06-D3(BJ) against r²SCAN+rVV10": {"on_each_member's_sign": {"agree": 4, "disagree": 0}, "on_each_pair's_order": {"agree": 4, "disagree": 1, "too_close_to_tell": 1}, "mean_difference": 0.0725, "mean_absolute_difference_as_percent_of_the_mean_size": 7.5, "mean_absolute_difference_in_changes_between_members_as_percent_of_their_mean_size": 42.9}, "rev-vdW-DF2 against r²SCAN+rVV10": {"on_each_member's_sign": {"agree": 4, "disagree": 0}, "on_each_pair's_order": {"agree": 4, "disagree": 1, "too_close_to_tell": 1}, "mean_difference": 0.187, "mean_absolute_difference_as_percent_of_the_mean_size": 14.4, "mean_absolute_difference_in_changes_between_members_as_percent_of_their_mean_size": 37.6}, "RPBE against r²SCAN+rVV10": {"on_each_member's_sign": {"agree": 1, "disagree": 2, "too_close_to_tell": 1}, "on_each_pair's_order": {"agree": 2, "disagree": 3, "too_close_to_tell": 1}, "mean_difference": 1.45, "mean_absolute_difference_as_percent_of_the_mean_size": 110.9, "mean_absolute_difference_in_changes_between_members_as_percent_of_their_mean_size": 147.1}, "ωB97M-V on a cluster against r²SCAN+rVV10": {"on_each_member's_sign": {"agree": 4, "disagree": 0}, "on_each_pair's_order": {"agree": 4, "disagree": 1, "too_close_to_tell": 1}, "mean_difference": 0.0175, "mean_absolute_difference_as_percent_of_the_mean_size": 2.9, "mean_absolute_difference_in_changes_between_members_as_percent_of_their_mean_size": 17.5}}}, {"quantity": "the reaction energy, in eV", "methods_and_checks": ["Plane-wave PAW DFT on slabs in VASP 6.6.1, with no zero-point terms. A learned potential proposed the structures, r²SCAN+rVV10 converged them, and any other method is a single point on those. This sort of step missed our check against measurements. Against 4 measured apparent activation energies, of silanes with silica's OH and of water with Al–CH₃, with zero-point terms added, r²SCAN+rVV10 was off by 0.27 eV on average (31% of their mean size), and too low in 2. On the same structures the error was 0.26 eV (30%) in HSE06-D3(BJ), 0.28 eV (33%) in rev-vdW-DF2, 0.48 eV (56%) in RPBE. Of 5 differences over 0.3 eV between those cases, r²SCAN+rVV10 had the right sign in 3, and was off by 0.45 eV (55%) on average. One reference was measured in supercritical CO₂, and one is our slope through two measured rates. No barrier of a metal precursor, or on a nitride, was checked. As a rough test of energies, one molecule's ligand exchanges in r²SCAN+rVV10 released this share of a whole cycle's measured heat, which includes the film's condensation: 72% for Al₂O₃. These checks, and any counts of repeated searches, are from calculations in our DFT code, another code. On our DFT code's structures for 81 cases, VASP's barriers and energies differed from that code's by a mean 0.016 eV in r²SCAN+rVV10 (1.4% of their mean size), by 0.009 eV or less in HSE06-D3(BJ) and RPBE (under 1%), and by 0.031 eV in rev-vdW-DF2 (3%). In the 38 quickest of 64 cases that were repeated whole, r²SCAN+rVV10's values differed by a median 0.013 eV (1%). But three of those searches ended with another path or site, and had values up to fourfold, or 1.5 eV, apart. RPBE has no dispersion term, so can put a state that dispersion binds, as it does a large adsorbed molecule, far too high. The methods' agreement is therefore also counted without it. A value “on a cluster” is a hybrid's on the slab, corrected to the named method on a cluster that is cut from it, and so isn't independent of that hybrid's."], "members": [{"member": "Ge", "r²SCAN+rVV10": -0.82, "HSE06-D3(BJ)": -0.92, "rev-vdW-DF2": -0.75, "RPBE": -0.13}, {"member": "Si", "note": "Its own record lists a doubt.", "r²SCAN+rVV10": -0.87, "HSE06-D3(BJ)": -0.97, "rev-vdW-DF2": -0.8, "RPBE": -0.2}, {"member": "Sn (monomer)", "r²SCAN+rVV10": -1.22, "HSE06-D3(BJ)": -1.2, "rev-vdW-DF2": -1.02, "RPBE": -0.16}, {"member": "Ti (monomer)", "r²SCAN+rVV10": -0.91, "HSE06-D3(BJ)": -0.95, "rev-vdW-DF2": -0.77, "RPBE": -0.02}], "agreement": {"margin": 0.03, "all methods but RPBE": {"on_each_member's_sign": {"agree": 4, "disagree": 0}, "on_each_pair's_order": {"agree": 4, "disagree": 0, "too_close_to_tell": 2}}, "all methods": {"on_each_member's_sign": {"agree": 3, "disagree": 0, "too_close_to_tell": 1}, "on_each_pair's_order": {"agree": 2, "disagree": 3, "too_close_to_tell": 1}}, "HSE06-D3(BJ) against r²SCAN+rVV10": {"on_each_member's_sign": {"agree": 4, "disagree": 0}, "on_each_pair's_order": {"agree": 4, "disagree": 0, "too_close_to_tell": 2}, "mean_difference": -0.055, "mean_absolute_difference_as_percent_of_the_mean_size": 6.8, "mean_absolute_difference_in_changes_between_members_as_percent_of_their_mean_size": 33.9}, "rev-vdW-DF2 against r²SCAN+rVV10": {"on_each_member's_sign": {"agree": 4, "disagree": 0}, "on_each_pair's_order": {"agree": 4, "disagree": 0, "too_close_to_tell": 2}, "mean_difference": 0.12, "mean_absolute_difference_as_percent_of_the_mean_size": 12.6, "mean_absolute_difference_in_changes_between_members_as_percent_of_their_mean_size": 37.1}, "RPBE against r²SCAN+rVV10": {"on_each_member's_sign": {"agree": 3, "disagree": 0, "too_close_to_tell": 1}, "on_each_pair's_order": {"agree": 2, "disagree": 3, "too_close_to_tell": 1}, "mean_difference": 0.828, "mean_absolute_difference_as_percent_of_the_mean_size": 86.6, "mean_absolute_difference_in_changes_between_members_as_percent_of_their_mean_size": 110.5}}}]}